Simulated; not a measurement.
{"formula": "Y2P", "space_group": "R-3m", "property": "Bader charges", "method": {"name": "r²SCAN+rVV10, with Bader's analysis of the density", "program": "our DFT code", "known_error": "In our tests on over 100 crystals, our DFT code's and VASP's mean charges of an element differed by 0.01 e in the median, and by about 0.3 e at most, in perchlorates, where our DFT code's match a calculation with all the electrons."}, "notes": ["A Bader charge is not an oxidation state: in a salt it's usually smaller, and in an alloy it also counts how the atoms share the space.", "Our own script averages the atoms' charges, and gives any maximum of the density on a bond between two like atoms of a non-metal or metalloid to those atoms.", "Electrons between the atoms, as in an electride, count as an atom's unless the density has a maximum there."], "structure": {"cell": {"a": 3.913, "c": 18.639}, "sites": [["Y", "6c", 0, 0, 0.2488], ["P", "3a", 0, 0, 0]], "relaxed_in": "r²SCAN+rVV10", "starting_structure": "a calculated one from the Alexandria database"}, "values": {"mean_charges_e": {"Y": 1.11, "P": -2.22}, "mean_basin_volumes_Å3": {"Y": 25.1, "P": 32.1}}, "ground_state": {"method": "r²SCAN+rVV10", "program": "our DFT code", "energy_above_hull_meV_per_atom": 67, "magnetic_order": "none"}, "run_times": {"this_property": ["Our DFT code, r²SCAN+rVV10 single point with Bader charges (3 atoms, 2,916 k-points): 15 s on 4 vCPUs (AMD EPYC)."]}}